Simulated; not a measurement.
{"formula": "CaAlC", "space_group": "R-3m", "property": "electric field gradients and quadrupole couplings", "method": {"name": "r²SCAN+rVV10", "program": "dft", "known_error": "In our tests on 74 crystals, 83 quadrupole couplings of various elements lay typically 10% from the measured ones, and within 25% four times in five, though small ones can be far off."}, "notes": ["The gradients are for atoms at rest. Vzz is the tensor's principal value of largest size. A coupling is the size of eQVzz/h, for the isotope's tabulated quadrupole moment Q (Stone, IAEA, INDC(NDS)-0833, 2021)."], "caution": "Some of these results are doubtful; see the notes after them.", "values": {"sites": {"Ca": {"Vzz_1e21_V_per_m2": -2.42, "asymmetry": 0.0, "isotope": "43Ca", "quadrupole_coupling_size_MHz": 2.39, "highest_NQR_line_MHz": 0.512}, "Al": {"Vzz_1e21_V_per_m2": 0.83, "asymmetry": 0.0, "Vzz_axis": "along c (towards a neighbouring C)", "isotope": "27Al", "quadrupole_coupling_size_MHz": 2.93, "highest_NQR_line_MHz": 0.88}, "C": {"Vzz_1e21_V_per_m2": 0.16, "asymmetry": 0.0}}}, "structure": {"cell": {"a": 3.503, "c": 28.339}, "sites": [["Ca", "6c", 0, 0, 0.1088], ["Al", "6c", 0, 0, 0.3628], ["C", "6c", 0, 0, 0.2873]], "relaxed_in": "r²SCAN+rVV10", "starting_structure": "a calculated one from the Alexandria database"}, "ground_state": {"method": "r²SCAN+rVV10", "program": "dft", "energy_above_hull_meV_per_atom": 94, "magnetic_order": "none"}, "notes_on_the_results": {"notes": ["By Löwdin's projections, Al's p orbital along the axis of Vzz holds 0.59 electrons, and the two across it 0.55 each on average. These counts move charge from anions to cations, so they compare only between sites with like neighbours, and to about 0.03 electron. In our tests an imbalance of under 0.2 electron followed the gradient poorly.", "At Ca and C, a coarser mesh of k-points may change the gradient by up to a quarter, or by 0.04 × 10²¹ V/m² where it is small."]}, "run_times": {"this_property": ["r²SCAN+rVV10 single point with electric field gradients, 2 runs (6 atoms): 4 s (2,000 k-points) and 5 s (4,563 k-points) on 16 vCPUs (AMD EPYC).", "r²SCAN+rVV10 single point (6 atoms, 1,024 k-points): 20 s on 4 vCPUs (Intel Xeon).", "Together these used 3.7 vCPU-minutes."]}}